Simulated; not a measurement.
{"formula": "Zn2MnTa2O8", "space_group": "C2/c", "property": "a calculation that gave no result", "of": {"calculation": "a search for hops in a learned potential", "settings": {"ion": "O", "by": "interstitial"}}, "method": {"name": "a search for hops in a learned potential, for the crystal as relaxed in r²SCAN+U (U = 1.7 eV on Mn)", "program": "UPET 0.3.1, and the DFT code"}, "notes": ["The remaining notes are on the crystal's structure and ground state.", "In our tests on oxides of divalent Mn or Ni, the gap in r²SCAN with a U was mostly too narrow, by up to 1.8 eV.", "r²SCAN+U can choose the wrong magnetic order, or give one to a crystal that really has none."], "structure": {"cell": {"a": 19.35, "b": 5.911, "c": 5.243, "beta": 90.22}, "sites": [["Zn", "8f", 0.22, 0.1522, 0.2341], ["Mn", "4e", 0, 0.156, 0.25], ["Ta", "8f", 0.1173, 0.3404, 0.7339], ["O", "8f", 0.0609, 0.1254, 0.5935], ["O", "8f", 0.0718, 0.3908, 0.0656], ["O", "8f", 0.1805, 0.396, 0.4354], ["O", "8f", 0.1941, 0.1466, 0.8649]], "relaxed_in": "r²SCAN+U (U = 1.7 eV on Mn)", "starting_structure": "a measured one from the Crystallography Open Database"}, "ground_state": {"method": "r²SCAN+U", "program": "dft", "energy_above_hull_meV_per_atom": 8, "magnetic_order": "antiferromagnetic"}, "notes_on_the_results": {"notes": ["No barrier is given for interstitial O, since the search in the learned potential failed to reach the saddle of a hop that may decide the barrier. So DFT had no sound path to calculate. The search ran in the learned potential PET-OMat, in a supercell of 104 atoms that repeats every 7.9 Å, with the crystal's lattice held. The interstitial and its saddles were then relaxed again in a cell of 312 atoms (11.8 Å), whose energies are given. The potential has no notion of charge. The interstitial can rest in several forms. Form A is a pair of O atoms 2.35 Å apart that share one O1 site. Form B, which is 0.13 eV higher, is a pair of O atoms 2.09 Å apart that share one O2 site. Form C, which is 0.65 eV higher, is at (0.09, 0.04, 0.64), with 1 Ta at 2.01 Å and 1 O at 1.50 Å. Form D, which is 0.71 eV higher, is at (0.10, 0.10, 0.49), with 1 Ta at 2.01 Å and 1 O at 1.51 Å. Form E, which is 0.45 eV higher, is at (0.10, 0.29, 0.33), with 2 Ta at 2.05 Å, 1 Mn at 2.08 Å, 1 Zn at 2.23 Å and 4 O at 2.27 to 2.45 Å. Form F, which is 0.80 eV higher, is a pair of O atoms 1.50 Å apart that share one O1 site. Form G, which is 0.81 eV higher, is at (0.46, 0.04, 0.00), with 2 Ta at 2.13 to 2.23 Å and 1 O at 1.51 Å. Form H is 0.81 eV higher. Energies are counted from the interstitial's lowest form. The interstitial's lowest hops are one from form D to form F, of 0.87 Å, with its saddle at 0.41 eV in the smaller cell; one from form C to form F, of 0.81 Å, at 0.45 eV in the smaller cell; one from form D to form H, of 3.07 Å, at 0.59 eV in the smaller cell; one from form B to form B, in which 3 atoms move, but not in step, by 2.76, 0.94 and 0.94 Å, at 0.71 eV in the smaller cell; one from form B to form F, in which 3 atoms move together, by 1.98, 0.94 and 0.87 Å, at 0.80 eV in the smaller cell. A saddle that is given only for the smaller cell couldn't be followed into the larger. Of 80 candidate hops, 16 were followed to a saddle. The search dropped 9 of the 80 beforehand, for lying over about 5 eV halfway or for sliding to another resting place. As the potential relaxes them, without DFT, the hops that it followed to a saddle cross the crystal along b at 0.80 eV, which is at best an upper limit. That figure doesn't count as a value. Halfway along, and roughly relaxed by the potential in the smaller cell, 3 hops whose saddles weren't reached lie at 0.05 eV, 0.16 eV and 0.19 eV. The search broke down there, so that is no result. Every barrier, place, length and energy here, but the perfect crystal's, comes from structures that the learned potential relaxed and DFT didn't. Fixed settings of the search for hops, unless a run says otherwise: BFGS relaxes the defect's forms to 0.015 eV/Å or for 150 steps, whichever comes first. Each hop is first relaxed halfway along, in up to 5 of the roomiest ways past the atoms in between. Only hops that may bear on a barrier, and a few more, get a band, by one of those ways. Another way gets one only if its middle lies below that band's top, so a lower way can be missed. A band starts with 5 to 9 images between its ends, and has springs of 1 eV/Å² and the improved tangent. FIRE moves it to 0.3 eV/Å or for 25 steps, and then, with its top image climbing and looser limits for the others, to 0.04 eV/Å or for 80 steps. A band that passes a resting place is split there. A top image that hasn't settled is then moved on its own, by BFGS. A hop is given up if its ends relax to other places, if over 0.12 eV/Å is left on its top image, or if an atom jumps over 2.2 Å between images. In a larger cell BFGS relaxes each form and saddle to 0.01 eV/Å or for 110 steps, with a saddle kept from moving along its unstable mode, or along its band if none is found. It counts as lost there if its fastest atom's distance to one of its 4 nearest neighbours changes by over 0.3 Å. Any band still running 120 minutes into the search is stopped, and so is any relaxation at 180 minutes. Fixed settings of the denser bands in PET-OMat: up to 12 hops that still have no saddle, and may decide the easiest path or the barrier that was asked for, get such bands from two starts, and keep the lower. Those have 7 to 35 images between their ends, whatever number the run has set, and springs of 5 eV/Å². FIRE moves them whole for up to 250 steps, and only then do their top images climb, by BFGS. They are given up 220 minutes into the search, and in this potential the search's other two limits on time are 180 minutes longer than usual. Within one search, any second potential only recalculates the energies, with no atom moved, and its figures aren't given here."]}, "run_times": {"this_calculation": ["The learned potential PET-OMat, relaxations and nudged elastic bands for an interstitial's hops, then single points of the smaller cell in MACE-MPA-0 (105 atoms, at least 16 paths, minima and saddles relaxed again with 313 atoms): 4.2 h on 16 vCPUs (AMD EPYC)."]}}